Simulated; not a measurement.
{"formula": "NiS2", "space_group": "Pa-3", "property": "relaxed structure and ground state", "method": {"name": "LDA", "program": "dft", "in_general": "The crystal is relaxed with density functional theory in a plane-wave PAW code, using LDA, the local density approximation, with spin. DFT starts from a learned potential's guess (PET-MAD or PET-OMat) where that lies near the starting structure, and from the starting structure too where the guess goes far. A few collinear magnetic orders are tried wherever a moment survives, and the relaxation keeps the starting symmetry unless such an order lowers it. All this is at 0 K, for perfectly ordered crystals, without zero-point energy, spin–orbit coupling, a Hubbard U or long-range dispersion forces.", "caveats": ["Its PAW files were made for PBE, and in tests two programs' LDA formation energies typically differed by 0.01 eV per atom, and by 0.02 in oxides."]}, "values": {"volume_Å3_per_atom": 13.63, "density_g_per_cm3": 4.99, "formation_energy_eV_per_atom": -0.429, "band_gap_eV": 0.0, "magnetic_order": "none"}, "structure": {"cell": {"a": 5.469}, "sites": [["Ni", "4a", 0, 0, 0], ["S", "8c", 0.3895, 0.3895, 0.3895]], "relaxed_in": "LDA", "starting_structure": "a measured one from the Crystallography Open Database", "before_relaxation": {"space_group": "Pa-3", "cell": {"a": 5.686}, "sites": [["Ni", "4a", 0, 0, 0], ["S", "8c", 0.3948, 0.3948, 0.3948]]}}, "measured": ["Measured at 295 K: a = 5.686 Å (Zeitschrift für Kristallographie 186, 213, 1989; COD 9008392). The relaxed volume is 11.0% smaller. In the measured cell, the relaxed fractional coordinates put every atom within 0.06 Å of its measured place."], "notes_on_the_results": {"notes": ["Relaxed NiS₂: space group Pa-3, 12 atoms in the primitive cell, 13.63 Å³ per atom, 4.99 g/cm³", "Neighbours: Ni has 6 S at 2.30 Å [NiS₆ octahedron, angles 86 to 94°]. S has 1 S at 2.09 Å and 3 Ni at 2.30 Å. The shortest Ni–Ni distance is 3.87 Å.", "Formation energy: −0.429 eV per atom, from ferromagnetic fcc Ni (space group Fm-3m) and orthorhombic S₈ (space group Fddd).", "Magnetism: no moments. No lower state came from starting with parallel or opposed spins.", "Band gap (LDA): none, so it is a metal. The density of states at the Fermi level, averaged over about 0.1 eV, is 0.69 per eV per atom."]}, "run_times": {"this_calculation": ["LDA single point, 8 runs (12 atoms): from 6 s (9×9×9 k-mesh) to 80 s (250 k-points, spin-polarised, light settings) on 4 vCPUs (Intel Xeon), summing to 2.8 min.", "LDA single point, 3 runs (24 atoms, spin-polarised, light settings): from 8 s (5×5×5 k-mesh) to 1.8 min (128 k-points) on 16 vCPUs (Intel Xeon), summing to 3.6 min.", "LDA relaxation (12 atoms, 250 k-points, 5 steps): 52 s on 4 vCPUs (Intel Xeon).", "LDA single point with band energies (12 atoms, 250 k-points, bands at 98 k-points): 14 s on 4 vCPUs (Intel Xeon).", "Together these used 73 vCPU-minutes."]}}